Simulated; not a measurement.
{"material": "amorphous Y₀.₇Al₀.₃O₁.₀₉N₀.₂₇ on monolayer WS₂", "family": "amorphous insulators on monolayer channels", "design": {"channel": "WS2", "host": "Y", "guest": "Al", "share": 0.3, "nitrogen": 0.2}, "what": "one periodic stack of amorphous Y₀.₇Al₀.₃O₁.₀₉N₀.₂₇ and monolayer WS₂, with two interfaces", "formula": "Al15W12Y35H8N14O58S24", "method": "A stack is periodic, with one perfect trigonal prismatic sheet of 12 formula units between the two faces of a film of the insulator. The film was melted and quenched alone by the learned potential PET-MAD, with every mass set to 25 u, and four hydrogens on each face, which extra anions balance (two H₂O in an oxide). Restraints kept it within 21 Å, the anions apart, and each hydrogen on an anion near its face. That potential, with D3's dispersion, laid the sheet on the film and set the stack's height. Then r²SCAN+rVV10 relaxed its atoms for up to about eight steps at Γ, and r²SCAN at one other k-point lined up the sheet and the film's middle by the potentials at their atoms. The insulator's edges are medians over 6 cells of the glass alone, which PET-MAD quenched and r²SCAN relaxed. They are from PBE0 with 1/ε∞ of exact exchange, in one snapshot of PET-MAD's zero-point and 300 K vibrations. The sheet is cut from the 2H crystal, as r²SCAN+rVV10 relaxes that. Its edges are the free sheet's in HSE06, each moved as spin–orbit coupling moves r²SCAN's. The code is our DFT code, but for the crystal, the spin–orbit shifts and the glass's ε∞, which are VASP's.", "check_against_measurements": {"summary": "This method failed its check, against 20 barriers for holes by photoemission on MoS₂ and WS₂ of one or more layers. A change of insulator was 1.31 eV off (root mean square), where 0.5 was allowed and predicting no change gives 1.28. The values were 1.0 eV off, and the worst, one each of TiO₂ and ZnO, 2.5 eV. Three changes of channel on silica were 0.95 eV off, against 0.57. Six conduction edges by internal photoemission were from 0.4 eV too low to 1.4 eV too high. These figures are from before hydrogen was tethered to the anions in the melt. The channel's gap, which the barrier for electrons subtracts, is unchecked, as are the density, the permittivity and the bonds.", "properties": {}}, "caveats": ["The barriers rest on the dipoles of the film's faces, which the potential and the assumed amount of hydrogen set, and the standard errors leave that out. The potential feels no long-range field, and nothing keeps a film unpolarised. So a stack's barriers are for the film's middle, between faces whose own can differ by 2 eV. An insulator that is grown on a sheet may meet it quite differently, and its screening of the sheet's gap isn't included.", "A stack has a gap if r²SCAN gives it over 0.3 eV at its one k-point. The others are averaged in, and the mean is unsound if they are the majority.", "By our own rule, a cell is partly crystallised if its cations' strongest Bragg peak is over half a perfect crystal's. Glassy ones have 0.15 to 0.4 of it, and some lie between.", "The hybrid's gaps of these glasses can miss those of real films by about 2 eV either way. Silica's is 9.9 eV against a measured 8.9 (Afanas'ev and Stesmans, 2000).", "The quick quench leaves defects in some films, such as molecules of water, or silicon with under four anions."], "against_photoemission": "This very pair wasn't compared. In the check's Y₂O₃ on monolayer WS₂, the barrier for holes is 1.40 eV below one group's measured value. Nitrogen moves the valence edge, and this design may miss by another amount.", "this_stack": {"electron_barrier_ev": 2.641, "hole_barrier_ev": -0.268, "r2scan_gap_at_one_k_point_ev": 0.781}, "mean_of_all_stacks": {"electron_barrier_ev": 2.818, "hole_barrier_ev": -0.444, "percent_with_a_gap": 75.0}, "partly_crystallised": false, "strongest_bragg_peak_of_the_cations": 0.22, "closest_pair_across_without_hydrogen": {"atoms": "S–O", "angstrom": 2.86}, "hydrogens_on_no_anion": 0, "oxygens_with_two_or_more_hydrogens": 0, "quench_ps": 14.4, "structure_from_learned_potential": {"lattice_angstrom": [[10.97, 0.0, 0.0], [-5.485, 9.5, 0.0], [0.0, 0.0, 25.828]], "sites_fractional": [["W", 0.1712, 0.6476, 0.0534], ["S", 0.8367, 0.3135, 0.993], ["S", 0.8372, 0.3135, 0.114], ["W", 0.3372, 0.9791, 0.0537], ["S", 0.0038, 0.6473, 0.9937], ["S", 0.0039, 0.6459, 0.1146], ["W", 0.1687, 0.1446, 0.0528], ["S", 0.8378, 0.8137, 0.9931], ["S", 0.8365, 0.8125, 0.1145], ["W", 0.3382, 0.479, 0.0523], ["S", 0.003, 0.146, 0.9926], ["S", 0.0045, 0.1476, 0.1138], ["W", 0.5043, 0.8136, 0.0534], ["S", 0.171, 0.4798, 0.9922], ["S", 0.1711, 0.4789, 0.1118], ["W", 0.5034, 0.3116, 0.053], ["S", 0.1697, 0.9781, 0.9931], ["S", 0.1702, 0.9803, 0.1142], ["W", 0.6712, 0.6475, 0.0527], ["S", 0.3367, 0.3106, 0.993], ["S", 0.3356, 0.3101, 0.112], ["W", 0.8372, 0.9798, 0.0538], ["S", 0.5048, 0.6468, 0.9921], ["S", 0.5041, 0.6457, 0.1129], ["W", 0.6703, 0.1465, 0.0536], ["S", 0.3378, 0.813, 0.993], ["S", 0.3374, 0.8128, 0.1143], ["W", 0.8377, 0.4799, 0.0539], ["S", 0.5036, 0.1454, 0.9929], ["S", 0.5039, 0.147, 0.1141], ["W", 0.0034, 0.8126, 0.0542], ["S", 0.6704, 0.4798, 0.9929], ["S", 0.6697, 0.4806, 0.1134], ["W", 0.0027, 0.3123, 0.053], ["S", 0.671, 0.9798, 0.9931], ["S", 0.6706, 0.9804, 0.1143], ["Al", 0.1709, 0.6334, 0.7316], ["O", 0.2732, 0.6942, 0.4907], ["N", 0.123, 0.1403, 0.804], ["Y", 0.2613, 0.434, 0.3741], ["Y", 0.5346, 0.5515, 0.7424], ["O", 0.0749, 0.0514, 0.2377], ["Y", 0.2251, 0.4105, 0.8173], ["Al", 0.6898, 0.1137, 0.5043], ["O", 0.4743, 0.9439, 0.2843], ["O", 0.2434, 0.3353, 0.5324], ["Y", 0.4278, 0.1063, 0.5772], ["Y", 0.7926, 0.4958, 0.5179], ["Y", 0.2734, 0.481, 0.6616], ["O", 0.9801, 0.3269, 0.2271], ["O", 0.8919, 0.9317, 0.6034], ["O", 0.3654, 0.6687, 0.3614], ["Y", 0.0902, 0.9181, 0.6171], ["O", 0.7126, 0.6522, 0.8858], ["N", 0.5829, 0.9926, 0.7512], ["O", 0.6673, 0.248, 0.5358], ["O", 0.5214, 0.3309, 0.5924], ["O", 0.8314, 0.5949, 0.3045], ["O", 0.771, 0.3022, 0.7516], ["O", 0.0876, 0.858, 0.4337], ["Y", 0.8377, 0.0232, 0.4018], ["O", 0.1892, 0.355, 0.294], ["O", 0.2972, 0.5598, 0.5819], ["O", 0.4721, 0.2932, 0.7108], ["O", 0.9098, 0.728, 0.5308], ["O", 0.6292, 0.553, 0.5027], ["O", 0.1096, 0.8389, 0.3256], ["Y", 0.9347, 0.1357, 0.6333], ["O", 0.6303, 0.9236, 0.3678], ["O", 0.4455, 0.4619, 0.4212], ["Y", 0.4198, 0.7885, 0.57], ["Al", 0.6067, 0.6056, 0.4405], ["Y", 0.9205, 0.4495, 0.2801], ["O", 0.4727, 0.9637, 0.6202], ["O", 0.3855, 0.9439, 0.3831], ["Y", 0.9284, 0.4408, 0.8126], ["N", 0.3757, 0.4565, 0.8799], ["O", 0.3402, 0.0675, 0.7722], ["Y", 0.6085, 0.1167, 0.3501], ["O", 0.1532, 0.2473, 0.6481], ["Y", 0.4527, 0.4845, 0.5604], ["O", 0.9118, 0.6464, 0.8014], ["O", 0.1701, 0.7903, 0.7413], ["Y", 0.5447, 0.2466, 0.779], ["Al", 0.8315, 0.3901, 0.6877], ["N", 0.0311, 0.9299, 0.72], ["Y", 0.9247, 0.3607, 0.4072], ["Y", 0.3839, 0.9276, 0.6997], ["O", 0.7404, 0.7561, 0.7141], ["Y", 0.9777, 0.1774, 0.2814], ["O", 0.9376, 0.54, 0.4558], ["O", 0.8045, 0.9426, 0.8003], ["O", 0.5995, 0.7418, 0.5703], ["Al", 0.9471, 0.1268, 0.7959], ["Y", 0.1402, 0.464, 0.5163], ["O", 0.1441, 0.5495, 0.7916], ["Y", 0.2067, 0.4766, 0.2218], ["O", 0.729, 0.6181, 0.3939], ["Y", 0.7937, 0.8403, 0.5193], ["Al", 0.0239, 0.6049, 0.6185], ["Al", 0.6601, 0.5034, 0.3364], ["N", 0.097, 0.3362, 0.437], ["O", 0.3495, 0.1704, 0.448], ["Y", 0.2471, 0.7474, 0.3142], ["Y", 0.4551, 0.8225, 0.4316], ["O", 0.7299, 0.4768, 0.6813], ["Y", 0.3777, 0.3092, 0.2784], ["O", 0.5248, 0.9583, 0.5073], ["O", 0.13, 0.6138, 0.2515], ["O", 0.3, 0.4062, 0.7397], ["O", 0.5957, 0.3699, 0.2339], ["Y", 0.9298, 0.6901, 0.7187], ["O", 0.3243, 0.6905, 0.6949], ["Y", 0.724, 0.7141, 0.6323], ["Al", 0.554, 0.3919, 0.6559], ["O", 0.4282, 0.6866, 0.2354], ["Al", 0.442, 0.3027, 0.4016], ["Y", 0.1641, 0.1569, 0.4862], ["O", 0.7416, 0.1517, 0.4391], ["N", 0.8975, 0.1087, 0.7221], ["N", 0.5826, 0.3158, 0.3588], ["O", 0.1719, 0.7576, 0.5917], ["O", 0.2941, 0.0537, 0.6522], ["N", 0.8455, 0.2357, 0.3315], ["N", 0.504, 0.5286, 0.6501], ["O", 0.9269, 0.6983, 0.6335], ["Y", 0.1319, 0.9222, 0.798], ["Al", 0.8008, 0.2753, 0.5838], ["O", 0.7298, 0.7861, 0.2509], ["Y", 0.2328, 0.0102, 0.3824], ["O", 0.2892, 0.2328, 0.3581], ["N", 0.5254, 0.5295, 0.3032], ["Y", 0.5651, 0.7598, 0.3083], ["Al", 0.8682, 0.9286, 0.734], ["Al", 0.7412, 0.1318, 0.7189], ["O", 0.8247, 0.1417, 0.552], ["O", 0.0255, 0.8243, 0.878], ["O", 0.8729, 0.5057, 0.8861], ["Al", 0.6153, 0.8656, 0.788], ["O", 0.934, 0.9847, 0.3345], ["O", 0.9726, 0.2756, 0.8292], ["Y", 0.9374, 0.843, 0.2781], ["N", 0.0161, 0.5338, 0.6877], ["O", 0.3665, 0.4155, 0.2095], ["O", 0.6354, 0.7767, 0.4514], ["O", 0.2075, 0.0067, 0.5417], ["O", 0.5757, 0.4451, 0.8071], ["Al", 0.8635, 0.6606, 0.8657], ["Y", 0.9535, 0.6747, 0.3865], ["N", 0.522, 0.682, 0.8039], ["N", 0.7769, 0.226, 0.6527], ["Y", 0.1237, 0.785, 0.5062], ["Y", 0.2315, 0.1722, 0.7152], ["O", 0.045, 0.5506, 0.3535], ["Al", 0.5523, 0.5713, 0.8533], ["Y", 0.5849, 0.5745, 0.2171], ["O", 0.9389, 0.009, 0.4711], ["N", 0.9447, 0.4586, 0.5709], ["H", 0.5886, 0.3168, 0.203], ["H", 0.4886, 0.9643, 0.2478], ["H", 0.0933, 0.0581, 0.2009], ["H", 0.4416, 0.7604, 0.2119], ["H", 0.3696, 0.3893, 0.9079], ["H", 0.8515, 0.4663, 0.9204], ["H", 0.0434, 0.8687, 0.9113], ["H", 0.1602, 0.1587, 0.8414]]}, "structure_after_r2scan": {"lattice_angstrom": [[10.97, 0.0, 0.0], [-5.485, 9.5, 0.0], [0.0, 0.0, 25.828]], "sites_fractional": [["W", 0.1792, 0.621, 0.0508], ["S", 0.8454, 0.2877, 0.9898], ["S", 0.845, 0.2874, 0.1116], ["W", 0.3454, 0.9542, 0.0512], ["S", 0.0132, 0.6223, 0.9906], ["S", 0.0123, 0.62, 0.1121], ["W", 0.1786, 0.1206, 0.0511], ["S", 0.8462, 0.7886, 0.9906], ["S", 0.8447, 0.7871, 0.1122], ["W", 0.3464, 0.4537, 0.0502], ["S", 0.0117, 0.1204, 0.9902], ["S", 0.0117, 0.1216, 0.1118], ["W", 0.5126, 0.7874, 0.0502], ["S", 0.1796, 0.4542, 0.9895], ["S", 0.1797, 0.4538, 0.1105], ["W", 0.511, 0.2865, 0.051], ["S", 0.1785, 0.9539, 0.9906], ["S", 0.1791, 0.9545, 0.1123], ["W", 0.6784, 0.622, 0.0502], ["S", 0.3448, 0.2857, 0.99], ["S", 0.3451, 0.2868, 0.1115], ["W", 0.8451, 0.9541, 0.0513], ["S", 0.5116, 0.6201, 0.9888], ["S", 0.5119, 0.6213, 0.1108], ["W", 0.6788, 0.1211, 0.0508], ["S", 0.3453, 0.7878, 0.9898], ["S", 0.3463, 0.7873, 0.1116], ["W", 0.8461, 0.4543, 0.0509], ["S", 0.5115, 0.1204, 0.9901], ["S", 0.5124, 0.1209, 0.1119], ["W", 0.0123, 0.7875, 0.0516], ["S", 0.6775, 0.4539, 0.9903], ["S", 0.6789, 0.4553, 0.1111], ["W", 0.0115, 0.2877, 0.0507], ["S", 0.6797, 0.9546, 0.9898], ["S", 0.6779, 0.954, 0.1117], ["Al", 0.1621, 0.6318, 0.7319], ["O", 0.2713, 0.6985, 0.4914], ["N", 0.1167, 0.1425, 0.8042], ["Y", 0.2614, 0.4457, 0.3747], ["Y", 0.5286, 0.5525, 0.7433], ["O", 0.0984, 0.0809, 0.2409], ["Y", 0.2153, 0.4067, 0.8168], ["Al", 0.6876, 0.1264, 0.5042], ["O", 0.4934, 0.9514, 0.2874], ["O", 0.2374, 0.3349, 0.5295], ["Y", 0.4269, 0.1051, 0.58], ["Y", 0.7903, 0.5035, 0.5185], ["Y", 0.2689, 0.4823, 0.6617], ["O", 0.9875, 0.3505, 0.2253], ["O", 0.8878, 0.9351, 0.604], ["O", 0.3721, 0.6828, 0.3625], ["Y", 0.0865, 0.9195, 0.6182], ["O", 0.6997, 0.646, 0.8887], ["N", 0.5781, 0.992, 0.7515], ["O", 0.665, 0.256, 0.5382], ["O", 0.5089, 0.3277, 0.5942], ["O", 0.8334, 0.6131, 0.3056], ["O", 0.7624, 0.3027, 0.7518], ["O", 0.096, 0.8789, 0.4364], ["Y", 0.8665, 0.0726, 0.4024], ["O", 0.1929, 0.3751, 0.2937], ["O", 0.2917, 0.5591, 0.5816], ["O", 0.467, 0.2968, 0.7123], ["O", 0.9013, 0.736, 0.5308], ["O", 0.6188, 0.5416, 0.5029], ["O", 0.1122, 0.8564, 0.3272], ["Y", 0.9298, 0.1379, 0.6343], ["O", 0.6467, 0.9437, 0.3743], ["O", 0.441, 0.4703, 0.4216], ["Y", 0.4169, 0.7885, 0.5694], ["Al", 0.6011, 0.6092, 0.4432], ["Y", 0.9283, 0.4734, 0.2812], ["O", 0.4688, 0.9588, 0.6219], ["O", 0.3884, 0.9539, 0.382], ["Y", 0.9206, 0.4391, 0.8124], ["N", 0.3645, 0.4538, 0.883], ["O", 0.3336, 0.0673, 0.7726], ["Y", 0.6165, 0.1332, 0.3546], ["O", 0.1493, 0.2472, 0.6475], ["Y", 0.4456, 0.4814, 0.5603], ["O", 0.9007, 0.6423, 0.8005], ["O", 0.1622, 0.7889, 0.742], ["Y", 0.5364, 0.2458, 0.7799], ["Al", 0.823, 0.3903, 0.6881], ["N", 0.026, 0.9311, 0.72], ["Y", 0.9255, 0.3869, 0.4068], ["Y", 0.3777, 0.9245, 0.7007], ["O", 0.734, 0.7573, 0.7141], ["Y", 0.9799, 0.1987, 0.2802], ["O", 0.9442, 0.5655, 0.4573], ["O", 0.7992, 0.9416, 0.8004], ["O", 0.5946, 0.7417, 0.571], ["Al", 0.9394, 0.1263, 0.7963], ["Y", 0.1372, 0.4642, 0.5161], ["O", 0.1354, 0.5461, 0.7916], ["Y", 0.2159, 0.4982, 0.2232], ["O", 0.7272, 0.635, 0.3954], ["Y", 0.7895, 0.8544, 0.5204], ["Al", 0.0206, 0.6062, 0.619], ["Al", 0.6618, 0.5184, 0.3381], ["N", 0.084, 0.3403, 0.4329], ["O", 0.3515, 0.181, 0.4481], ["Y", 0.2525, 0.764, 0.3185], ["Y", 0.4588, 0.8324, 0.434], ["O", 0.7232, 0.478, 0.6807], ["Y", 0.3751, 0.3217, 0.2776], ["O", 0.5251, 0.9684, 0.508], ["O", 0.141, 0.6367, 0.2532], ["O", 0.2934, 0.4062, 0.7399], ["O", 0.5974, 0.3837, 0.2346], ["Y", 0.9228, 0.6908, 0.7182], ["O", 0.3161, 0.6881, 0.6961], ["Y", 0.7184, 0.7141, 0.6318], ["Al", 0.5465, 0.3932, 0.6567], ["O", 0.443, 0.7004, 0.2355], ["Al", 0.443, 0.3153, 0.4023], ["Y", 0.1632, 0.145, 0.4902], ["O", 0.7417, 0.1761, 0.4394], ["N", 0.8929, 0.1113, 0.7229], ["N", 0.5897, 0.3328, 0.362], ["O", 0.1673, 0.7599, 0.5922], ["O", 0.2913, 0.0524, 0.6538], ["N", 0.8524, 0.2594, 0.331], ["N", 0.4974, 0.5302, 0.6507], ["O", 0.9228, 0.6991, 0.6328], ["Y", 0.1248, 0.9229, 0.7974], ["Al", 0.8004, 0.2808, 0.5843], ["O", 0.7393, 0.8063, 0.2527], ["Y", 0.2406, 0.0261, 0.383], ["O", 0.2934, 0.2465, 0.3571], ["N", 0.5269, 0.5431, 0.3038], ["Y", 0.5768, 0.7817, 0.3129], ["Al", 0.8626, 0.9296, 0.7338], ["Al", 0.7352, 0.1325, 0.7194], ["O", 0.8225, 0.147, 0.551], ["O", 0.0044, 0.8253, 0.8764], ["O", 0.8595, 0.5045, 0.8857], ["Al", 0.609, 0.8649, 0.7888], ["O", 0.9411, 0.01, 0.3336], ["O", 0.9629, 0.2737, 0.8303], ["Y", 0.9484, 0.8686, 0.2793], ["N", 0.0082, 0.5334, 0.6881], ["O", 0.3685, 0.4277, 0.2072], ["O", 0.6143, 0.7692, 0.459], ["O", 0.2073, 0.0083, 0.5434], ["O", 0.5629, 0.4423, 0.81], ["Al", 0.848, 0.6572, 0.8634], ["Y", 0.9541, 0.6986, 0.3881], ["N", 0.5158, 0.6818, 0.8063], ["N", 0.7712, 0.2273, 0.6528], ["Y", 0.1163, 0.782, 0.5068], ["Y", 0.2272, 0.1734, 0.7151], ["O", 0.0487, 0.5756, 0.3548], ["Al", 0.5408, 0.5683, 0.8547], ["Y", 0.5898, 0.5919, 0.2219], ["O", 0.9375, 0.0173, 0.4704], ["N", 0.9455, 0.4625, 0.5703], ["H", 0.5922, 0.3308, 0.2041], ["H", 0.5089, 0.9764, 0.2513], ["H", 0.1183, 0.0953, 0.2043], ["H", 0.4599, 0.7815, 0.2156], ["H", 0.3547, 0.3706, 0.9038], ["H", 0.8065, 0.4562, 0.916], ["H", 0.9924, 0.881, 0.9025], ["H", 0.1527, 0.1568, 0.8417]]}, "definitions": "The barrier for holes is the channel's valence edge less the insulator's, and that for electrons is the insulator's conduction edge less the channel's. By our own rule, the glass's valence edge passes over one filled level for every 20 anions, which in oxides usually puts it 0.2 to 0.7 eV under the highest, and with nitrogen can put it further. Its conduction edge passes over up to as many empty levels that are spread over fewer than ten atoms.", "run_times": ["r²SCAN and HSE06 on the channel in our DFT code, 2 runs (3 to 12 atoms): 22 to 28 s each on 16 vCPUs (AMD EPYC, Intel Xeon).", "melt, quench and vibrations of the glass with PET-MAD, 6 runs (104 atoms): 1,314 to 2,002 s each on 4 vCPUs (AMD EPYC, Intel Xeon).", "r²SCAN relaxation of the glass in our DFT code, 6 runs (104 atoms): 103 to 409 s each on 16 vCPUs (AMD EPYC, Intel Xeon).", "levels of the glass in our DFT code, once with HSE06 and twice with dielectric-dependent PBE0, 6 runs (104 atoms): 169 to 601 s each on 16 vCPUs (AMD EPYC, Intel Xeon).", "melt and quench of the film with PET-MAD, 16 runs (130 atoms): 887 to 4,078 s each on 4 vCPUs (AMD EPYC, Intel Xeon).", "relaxation of the sheet on the film with PET-MAD and D3, 16 runs (166 atoms): 434 to 767 s each on 4 vCPUs (AMD EPYC).", "r²SCAN+rVV10 relaxation of the stack in our DFT code, 16 runs (166 atoms): 81 to 273 s each on 16 vCPUs (AMD EPYC, Intel Xeon)."]}